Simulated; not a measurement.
{"material": "amorphous Ga₀.₆Zr₀.₄O₁.₇ on Si₃Ge", "family": "amorphous insulators on silicon, germanium and other cubic channels", "design": {"channel": "Si3Ge", "host": "Ga", "guest": "Zr", "share": 0.4, "nitrogen": 0}, "what": "one periodic stack of amorphous Ga₀.₆Zr₀.₄O₁.₇ and Si₃Ge(001), with two interfaces", "formula": "Ga28Zr19Ge24O96Si64", "method": "A stack is periodic, with two abrupt interfaces on Si₃Ge(001), and has no native oxide, interlayer, hydrogen or fixed charge. The insulator has just enough extra anions to take the electrons of the faces' cut bonds. The channel is an unstrained, ordered cell of eight atoms, and not a random alloy. The insulator was melted and quenched between the faces by the learned potential PET-MAD, with every mass set to 25 u, under restraints that keep the channel whole, its back bonds free of anions, the anions apart and the film unpolarised. Then r²SCAN relaxed it for up to about eight steps at one k-point, with the channel's inner planes held, and lined up the two sides by the potentials at their atoms. The insulator's edges are medians over 6 cells of the glass alone, which PET-MAD quenched and r²SCAN relaxed. They are from PBE0 with 1/ε∞ of exact exchange, in one snapshot of PET-MAD's zero-point and 300 K vibrations. The channel's edges are HSE06's at r²SCAN's lattice, with the valence edge raised as spin–orbit coupling raises r²SCAN's. The code is our DFT code, but for the channel's lattice and spin–orbit shift and the glass's ε∞, which are VASP's.", "check_against_measurements": {"summary": "This method failed its check, against internal photoemission from one group on 12 channels and photoemission from seven groups on silicon. Between channels, a change in the insulator's conduction edge over the channel's valence edge was 0.68 eV off (root mean square), where 0.5 was allowed and predicting no change gives 0.70. A change of insulator was 0.69 eV off for electrons, against 0.64, and 0.87 for holes, against 0.92. Without silica, both were about twice as far off as predicting no change. Against internal photoemission, the conduction edges of insulators other than silica lay 0.5 eV too low on silicon, on average, and 0.5 eV too high on germanium. Barriers for holes were 0.7 eV too high on average, and Al₂O₃'s and HfO₂'s on silicon 0.9 to 2.3 eV too high. Nine of the alloy channels weren't compared, SiGe among them. The channel's gap, which the barrier for electrons subtracts, is unchecked, as are the density, the permittivity and the bonds.", "properties": {}}, "caveats": ["The potential feels no long-range field, and it sets where the ions near the interface end up, and so the interface's dipole. Melting eight pairs again in r²SCAN moved their mean barriers by up to 0.7 eV, and the standard errors leave that out.", "A stack has a gap if r²SCAN gives it over 0.3 eV at its one k-point. The others are averaged in, and the mean is unsound if they are the majority.", "By our own rule, a cell is partly crystallised if its cations' strongest Bragg peak is over half a perfect crystal's. Glassy ones have 0.15 to 0.4 of it, and some lie between.", "The hybrid's gaps of these glasses can miss those of real films by about 2 eV either way. Silica's is 9.9 eV against a measured 8.9 (Afanas'ev and Stesmans, 2000)."], "this_stack": {"electron_barrier_ev": 0.728, "hole_barrier_ev": 3.646, "r2scan_gap_at_one_k_point_ev": 0.765}, "mean_of_all_stacks": {"electron_barrier_ev": 0.639, "hole_barrier_ev": 3.735, "percent_with_a_gap": 90.0}, "partly_crystallised": false, "strongest_bragg_peak_of_the_cations": 0.234, "mean_atom_of_the_channel_faces": {"bonds_to_insulator_anions": 2.0, "bonds_to_insulator_cations": 0.0, "bonds_along_the_face": 0.0, "share_with_under_four_bonds": 0.0}, "largest_force_left_ev_angstrom": 0.069, "quench_ps": 13.8, "structure_from_learned_potential": {"lattice_angstrom": [[10.99, 0.0, 0.0], [0.0, 10.99, 0.0], [0.0, 0.0, 31.865]], "sites_fractional": [["Si", 0.9729, 0.9723, 0.4358], ["Si", 0.2858, 0.2529, 0.4389], ["Si", 0.9753, 0.4732, 0.4325], ["Si", 0.2519, 0.7848, 0.4406], ["Si", 0.4744, 0.978, 0.434], ["Si", 0.7768, 0.2617, 0.4329], ["Si", 0.4716, 0.4751, 0.4318], ["Si", 0.7666, 0.7668, 0.4385], ["Ge", 0.126, 0.3586, 0.3949], ["Si", 0.3783, 0.1213, 0.3889], ["Ge", 0.1158, 0.8721, 0.3904], ["Si", 0.3624, 0.6284, 0.3948], ["Ge", 0.6226, 0.3678, 0.3915], ["Si", 0.8783, 0.1194, 0.3902], ["Ge", 0.6231, 0.8687, 0.3931], ["Si", 0.871, 0.6231, 0.3919], ["Si", 0.0009, 0.245, 0.3466], ["Ge", 0.2461, 0.9996, 0.3459], ["Si", 0.996, 0.7439, 0.3463], ["Ge", 0.2446, 0.4979, 0.3484], ["Si", 0.5001, 0.2461, 0.3455], ["Ge", 0.7463, 0.9983, 0.3467], ["Si", 0.4945, 0.7455, 0.3482], ["Ge", 0.7468, 0.4999, 0.3464], ["Si", 0.1236, 0.1264, 0.3018], ["Si", 0.3764, 0.3736, 0.3018], ["Si", 0.1236, 0.6264, 0.3018], ["Si", 0.3764, 0.8736, 0.3018], ["Si", 0.6236, 0.1264, 0.3018], ["Si", 0.8764, 0.3736, 0.3018], ["Si", 0.6236, 0.6264, 0.3018], ["Si", 0.8764, 0.8736, 0.3018], ["Si", 0.9986, 0.0014, 0.2596], ["Si", 0.2514, 0.2486, 0.2596], ["Si", 0.9986, 0.5014, 0.2596], ["Si", 0.2514, 0.7486, 0.2596], ["Si", 0.4986, 0.0014, 0.2596], ["Si", 0.7514, 0.2486, 0.2596], ["Si", 0.4986, 0.5014, 0.2596], ["Si", 0.7514, 0.7486, 0.2596], ["Ge", 0.1236, 0.3736, 0.2165], ["Si", 0.3764, 0.1264, 0.2165], ["Ge", 0.1236, 0.8736, 0.2165], ["Si", 0.3764, 0.6264, 0.2165], ["Ge", 0.6236, 0.3736, 0.2165], ["Si", 0.8764, 0.1264, 0.2165], ["Ge", 0.6236, 0.8736, 0.2165], ["Si", 0.8764, 0.6264, 0.2165], ["Si", 0.9986, 0.2486, 0.1724], ["Ge", 0.2514, 0.0014, 0.1724], ["Si", 0.9986, 0.7486, 0.1724], ["Ge", 0.2514, 0.5014, 0.1724], ["Si", 0.4986, 0.2486, 0.1724], ["Ge", 0.7514, 0.0014, 0.1724], ["Si", 0.4986, 0.7486, 0.1724], ["Ge", 0.7514, 0.5014, 0.1724], ["Si", 0.1236, 0.1264, 0.1293], ["Si", 0.3764, 0.3736, 0.1293], ["Si", 0.1236, 0.6264, 0.1293], ["Si", 0.3764, 0.8736, 0.1293], ["Si", 0.6236, 0.1264, 0.1293], ["Si", 0.8764, 0.3736, 0.1293], ["Si", 0.6236, 0.6264, 0.1293], ["Si", 0.8764, 0.8736, 0.1293], ["Si", 0.0099, 0.9938, 0.0904], ["Si", 0.2548, 0.2471, 0.0884], ["Si", 0.9953, 0.5036, 0.0864], ["Si", 0.2573, 0.748, 0.0841], ["Si", 0.4986, 0.998, 0.0859], ["Si", 0.7529, 0.2519, 0.0864], ["Si", 0.5027, 0.5025, 0.0846], ["Si", 0.7482, 0.7462, 0.0873], ["Ge", 0.1287, 0.3761, 0.0483], ["Si", 0.3808, 0.1301, 0.0437], ["Ge", 0.1242, 0.8725, 0.0421], ["Si", 0.3906, 0.6347, 0.0387], ["Ge", 0.6253, 0.3726, 0.0394], ["Si", 0.8975, 0.1295, 0.0521], ["Ge", 0.6181, 0.8632, 0.043], ["Si", 0.869, 0.6268, 0.0422], ["Si", 0.0209, 0.2409, 0.0056], ["Ge", 0.2325, 0.0295, 0.9991], ["Si", 0.9663, 0.7776, 0.0031], ["Ge", 0.2668, 0.487, 0.0033], ["Si", 0.4788, 0.2684, 0.9974], ["Ge", 0.7734, 0.9937, 0.0156], ["Si", 0.5186, 0.7448, 0.9873], ["Ge", 0.7404, 0.5111, 0.9899], ["Zr", 0.451, 0.5869, 0.8231], ["O", 0.3218, 0.5829, 0.8654], ["O", 0.0694, 0.3153, 0.9021], ["O", 0.5287, 0.5238, 0.475], ["O", 0.7615, 0.9221, 0.578], ["Zr", 0.5674, 0.6464, 0.5176], ["O", 0.8874, 0.9318, 0.8895], ["O", 0.7547, 0.3633, 0.7001], ["Ga", 0.4556, 0.0859, 0.7041], ["O", 0.3326, 0.5117, 0.7749], ["Ga", 0.0679, 0.0732, 0.6643], ["O", 0.7545, 0.8329, 0.6797], ["Ga", 0.8998, 0.3426, 0.9218], ["O", 0.7123, 0.2872, 0.7872], ["O", 0.3759, 0.6001, 0.5471], ["O", 0.6332, 0.9774, 0.9026], ["O", 0.4332, 0.3624, 0.8258], ["O", 0.2082, 0.5265, 0.9543], ["O", 0.7471, 0.1986, 0.4786], ["O", 0.8775, 0.366, 0.4497], ["Ga", 0.131, 0.9299, 0.5139], ["Zr", 0.703, 0.4041, 0.8378], ["Ga", 0.3431, 0.478, 0.5851], ["Ga", 0.9285, 0.0781, 0.8643], ["O", 0.8263, 0.6172, 0.7316], ["O", 0.6359, 0.0729, 0.6348], ["O", 0.0112, 0.7172, 0.9603], ["O", 0.4786, 0.0858, 0.5649], ["O", 0.5133, 0.8018, 0.5491], ["O", 0.0107, 0.7435, 0.6388], ["O", 0.5916, 0.5269, 0.868], ["O", 0.1123, 0.0777, 0.871], ["O", 0.2229, 0.2319, 0.7706], ["O", 0.9311, 0.7827, 0.8221], ["O", 0.2261, 0.4109, 0.7024], ["Zr", 0.5238, 0.2255, 0.6091], ["O", 0.459, 0.8265, 0.9516], ["O", 0.6307, 0.5722, 0.5674], ["Ga", 0.2851, 0.364, 0.7984], ["O", 0.2787, 0.1888, 0.4849], ["Zr", 0.5871, 0.9419, 0.5838], ["O", 0.104, 0.1105, 0.7193], ["O", 0.186, 0.9378, 0.6636], ["O", 0.1825, 0.4423, 0.6095], ["O", 0.5811, 0.9793, 0.7212], ["O", 0.3729, 0.3716, 0.4453], ["Ga", 0.1796, 0.9308, 0.8474], ["O", 0.3401, 0.9038, 0.8413], ["O", 0.4147, 0.5922, 0.6265], ["O", 0.3947, 0.3225, 0.5832], ["O", 0.783, 0.7223, 0.8881], ["Zr", 0.8545, 0.6926, 0.6724], ["O", 0.0293, 0.897, 0.5614], ["O", 0.1284, 0.8248, 0.8854], ["O", 0.1239, 0.1578, 0.979], ["O", 0.8207, 0.4433, 0.5349], ["O", 0.9836, 0.365, 0.7437], ["Zr", 0.9703, 0.769, 0.9019], ["O", 0.1504, 0.4102, 0.8303], ["O", 0.8695, 0.871, 0.4501], ["O", 0.6193, 0.2724, 0.8769], ["O", 0.5065, 0.2366, 0.7221], ["Ga", 0.8202, 0.1534, 0.7836], ["O", 0.0404, 0.268, 0.6672], ["O", 0.234, 0.7913, 0.5969], ["O", 0.1504, 0.1256, 0.6139], ["Zr", 0.6744, 0.1406, 0.9225], ["O", 0.9167, 0.019, 0.6467], ["Zr", 0.5028, 0.8937, 0.7778], ["Ga", 0.9745, 0.5306, 0.742], ["Ga", 0.64, 0.6501, 0.9038], ["O", 0.7977, 0.0352, 0.8249], ["O", 0.819, 0.0975, 0.7305], ["Ga", 0.4493, 0.273, 0.8748], ["O", 0.3623, 0.008, 0.7472], ["O", 0.4434, 0.8757, 0.6202], ["O", 0.0379, 0.022, 0.4785], ["Ga", 0.9832, 0.5037, 0.5266], ["Zr", 0.8342, 0.2605, 0.5287], ["O", 0.8975, 0.3759, 0.6177], ["Zr", 0.2906, 0.9865, 0.6111], ["Zr", 0.4537, 0.9206, 0.8893], ["O", 0.8732, 0.8862, 0.9896], ["O", 0.9279, 0.1507, 0.5695], ["O", 0.4413, 0.7281, 0.7831], ["O", 0.8514, 0.1787, 0.9067], ["Zr", 0.2188, 0.1675, 0.9126], ["O", 0.3698, 0.8756, 0.4454], ["O", 0.2642, 0.996, 0.5436], ["O", 0.0047, 0.6091, 0.5678], ["Ga", 0.2091, 0.0588, 0.76], ["Ga", 0.1223, 0.2837, 0.7235], ["O", 0.3965, 0.1123, 0.6497], ["O", 0.5913, 0.384, 0.6334], ["Zr", 0.7406, 0.0109, 0.6841], ["Ga", 0.3359, 0.5374, 0.7187], ["Ga", 0.3801, 0.0864, 0.5136], ["O", 0.7228, 0.5857, 0.6455], ["O", 0.7805, 0.4678, 0.9385], ["Ga", 0.1314, 0.7859, 0.6778], ["O", 0.7014, 0.7197, 0.4812], ["O", 0.9884, 0.5259, 0.6814], ["Ga", 0.0271, 0.8038, 0.7744], ["Ga", 0.9658, 0.6134, 0.8283], ["O", 0.3857, 0.1171, 0.8834], ["O", 0.931, 0.3228, 0.9783], ["O", 0.5044, 0.0373, 0.4797], ["Zr", 0.7269, 0.8774, 0.8497], ["O", 0.8227, 0.5459, 0.812], ["O", 0.5463, 0.7613, 0.8724], ["O", 0.3069, 0.3311, 0.9021], ["O", 0.0258, 0.5405, 0.474], ["Ga", 0.3902, 0.7286, 0.5874], ["O", 0.6181, 0.6419, 0.9649], ["O", 0.5606, 0.965, 0.8296], ["O", 0.1275, 0.9366, 0.7909], ["O", 0.0263, 0.3402, 0.5388], ["O", 0.031, 0.5897, 0.8798], ["O", 0.0607, 0.6245, 0.7791], ["O", 0.2819, 0.0191, 0.9465], ["Ga", 0.5555, 0.5421, 0.6519], ["Ga", 0.0183, 0.3195, 0.843], ["O", 0.5246, 0.2209, 0.9525], ["Zr", 0.0578, 0.282, 0.597], ["O", 0.3716, 0.3671, 0.9904], ["Ga", 0.1496, 0.5066, 0.6611], ["Ga", 0.7245, 0.6403, 0.7772], ["O", 0.5008, 0.5153, 0.7061], ["Ga", 0.908, 0.9918, 0.5876], ["O", 0.0087, 0.7989, 0.718], ["O", 0.1857, 0.7907, 0.4866], ["Zr", 0.7347, 0.4452, 0.5932], ["Zr", 0.1947, 0.489, 0.8939], ["Ga", 0.9047, 0.3647, 0.6779], ["O", 0.7138, 0.0986, 0.9806], ["O", 0.6097, 0.5113, 0.7843], ["O", 0.6893, 0.2711, 0.5702], ["O", 0.2256, 0.644, 0.6879], ["O", 0.8709, 0.3837, 0.8638], ["O", 0.963, 0.1855, 0.8165], ["Ga", 0.0744, 0.7463, 0.5835], ["O", 0.6801, 0.7941, 0.7908], ["Zr", 0.6142, 0.3676, 0.7358]]}, "structure_after_r2scan": {"lattice_angstrom": [[10.99, 0.0, 0.0], [0.0, 10.99, 0.0], [0.0, 0.0, 31.865]], "sites_fractional": [["Si", 0.9731, 0.9769, 0.4326], ["Si", 0.2854, 0.2567, 0.4345], ["Si", 0.9762, 0.4784, 0.4296], ["Si", 0.2535, 0.7884, 0.4371], ["Si", 0.4747, 0.983, 0.4302], ["Si", 0.7769, 0.2667, 0.4302], ["Si", 0.4712, 0.4791, 0.4296], ["Si", 0.7684, 0.7698, 0.4345], ["Ge", 0.1253, 0.3613, 0.3936], ["Si", 0.3789, 0.125, 0.3863], ["Ge", 0.1154, 0.8746, 0.3885], ["Si", 0.3633, 0.6315, 0.3938], ["Ge", 0.6218, 0.3716, 0.3904], ["Si", 0.8781, 0.1238, 0.3888], ["Ge", 0.6234, 0.8717, 0.3914], ["Si", 0.8724, 0.6262, 0.3899], ["Si", 0.0016, 0.2467, 0.3454], ["Ge", 0.2474, 0.0007, 0.3446], ["Si", 0.9968, 0.7454, 0.3448], ["Ge", 0.2466, 0.4992, 0.3476], ["Si", 0.5018, 0.2485, 0.3441], ["Ge", 0.748, 0.0001, 0.3456], ["Si", 0.495, 0.7467, 0.3472], ["Ge", 0.7484, 0.501, 0.3453], ["Si", 0.1236, 0.1264, 0.3018], ["Si", 0.3764, 0.3736, 0.3018], ["Si", 0.1236, 0.6264, 0.3018], ["Si", 0.3764, 0.8736, 0.3018], ["Si", 0.6236, 0.1264, 0.3018], ["Si", 0.8764, 0.3736, 0.3018], ["Si", 0.6236, 0.6264, 0.3018], ["Si", 0.8764, 0.8736, 0.3018], ["Si", 0.9986, 0.0014, 0.2596], ["Si", 0.2514, 0.2486, 0.2596], ["Si", 0.9986, 0.5014, 0.2596], ["Si", 0.2514, 0.7486, 0.2596], ["Si", 0.4986, 0.0014, 0.2596], ["Si", 0.7514, 0.2486, 0.2596], ["Si", 0.4986, 0.5014, 0.2596], ["Si", 0.7514, 0.7486, 0.2596], ["Ge", 0.1236, 0.3736, 0.2165], ["Si", 0.3764, 0.1264, 0.2165], ["Ge", 0.1236, 0.8736, 0.2165], ["Si", 0.3764, 0.6264, 0.2165], ["Ge", 0.6236, 0.3736, 0.2165], ["Si", 0.8764, 0.1264, 0.2165], ["Ge", 0.6236, 0.8736, 0.2165], ["Si", 0.8764, 0.6264, 0.2165], ["Si", 0.9986, 0.2486, 0.1724], ["Ge", 0.2514, 0.0014, 0.1724], ["Si", 0.9986, 0.7486, 0.1724], ["Ge", 0.2514, 0.5014, 0.1724], ["Si", 0.4986, 0.2486, 0.1724], ["Ge", 0.7514, 0.0014, 0.1724], ["Si", 0.4986, 0.7486, 0.1724], ["Ge", 0.7514, 0.5014, 0.1724], ["Si", 0.1236, 0.1264, 0.1293], ["Si", 0.3764, 0.3736, 0.1293], ["Si", 0.1236, 0.6264, 0.1293], ["Si", 0.3764, 0.8736, 0.1293], ["Si", 0.6236, 0.1264, 0.1293], ["Si", 0.8764, 0.3736, 0.1293], ["Si", 0.6236, 0.6264, 0.1293], ["Si", 0.8764, 0.8736, 0.1293], ["Si", 0.0086, 0.9948, 0.0893], ["Si", 0.2534, 0.2481, 0.0877], ["Si", 0.9953, 0.5026, 0.0862], ["Si", 0.2549, 0.7497, 0.0839], ["Si", 0.4981, 0.9987, 0.0855], ["Si", 0.7526, 0.2518, 0.0856], ["Si", 0.5019, 0.502, 0.0848], ["Si", 0.7475, 0.7465, 0.0873], ["Ge", 0.1263, 0.3757, 0.0464], ["Si", 0.3797, 0.1305, 0.0421], ["Ge", 0.122, 0.8722, 0.0396], ["Si", 0.3871, 0.6325, 0.0392], ["Ge", 0.6227, 0.3735, 0.0384], ["Si", 0.8942, 0.127, 0.0498], ["Ge", 0.6197, 0.865, 0.0425], ["Si", 0.8689, 0.6276, 0.0419], ["Si", 0.0194, 0.2385, 0.0041], ["Ge", 0.2338, 0.0282, 0.9972], ["Si", 0.9644, 0.7742, 0.0008], ["Ge", 0.2654, 0.4875, 0.0022], ["Si", 0.4741, 0.2723, 0.9965], ["Ge", 0.7757, 0.9885, 0.0123], ["Si", 0.5152, 0.7432, 0.9901], ["Ge", 0.7356, 0.5161, 0.9905], ["Zr", 0.4425, 0.5987, 0.8213], ["O", 0.31, 0.5882, 0.8619], ["O", 0.0599, 0.3257, 0.8999], ["O", 0.5284, 0.5261, 0.4732], ["O", 0.7635, 0.9338, 0.5729], ["Zr", 0.5687, 0.6535, 0.5139], ["O", 0.8643, 0.9391, 0.8871], ["O", 0.7517, 0.3781, 0.6984], ["Ga", 0.4539, 0.092, 0.6989], ["O", 0.3299, 0.5169, 0.7732], ["Ga", 0.0693, 0.082, 0.6616], ["O", 0.7592, 0.8438, 0.6737], ["Ga", 0.8914, 0.3498, 0.9211], ["O", 0.7038, 0.2937, 0.7855], ["O", 0.3766, 0.6077, 0.545], ["O", 0.6077, 0.9938, 0.8967], ["O", 0.4264, 0.3697, 0.8243], ["O", 0.2062, 0.5314, 0.9529], ["O", 0.75, 0.2046, 0.4762], ["O", 0.8757, 0.3735, 0.4458], ["Ga", 0.1332, 0.9363, 0.5107], ["Zr", 0.6939, 0.4105, 0.8368], ["Ga", 0.3426, 0.4878, 0.5838], ["Ga", 0.9157, 0.0835, 0.8624], ["O", 0.8204, 0.6317, 0.7279], ["O", 0.6379, 0.083, 0.6301], ["O", 0.0037, 0.711, 0.9576], ["O", 0.4832, 0.0986, 0.5599], ["O", 0.5154, 0.8113, 0.5447], ["O", 0.0156, 0.7471, 0.6366], ["O", 0.5861, 0.5408, 0.8648], ["O", 0.0999, 0.0854, 0.8706], ["O", 0.2225, 0.2397, 0.7692], ["O", 0.9276, 0.7861, 0.8175], ["O", 0.2248, 0.4171, 0.6997], ["Zr", 0.5247, 0.2358, 0.6055], ["O", 0.4496, 0.8247, 0.9549], ["O", 0.6356, 0.5818, 0.5636], ["Ga", 0.2759, 0.374, 0.7988], ["O", 0.2771, 0.19, 0.4801], ["Zr", 0.589, 0.9531, 0.5786], ["O", 0.1099, 0.1173, 0.7163], ["O", 0.1847, 0.9443, 0.6593], ["O", 0.1813, 0.4532, 0.6084], ["O", 0.5793, 0.9817, 0.7126], ["O", 0.3715, 0.3755, 0.4418], ["Ga", 0.1662, 0.9378, 0.848], ["O", 0.3247, 0.9034, 0.8511], ["O", 0.419, 0.6028, 0.6238], ["O", 0.3933, 0.3322, 0.5805], ["O", 0.7677, 0.7275, 0.8828], ["Zr", 0.8566, 0.7003, 0.6696], ["O", 0.0327, 0.9062, 0.559], ["O", 0.101, 0.8328, 0.8835], ["O", 0.1244, 0.1571, 0.9764], ["O", 0.8228, 0.4516, 0.5324], ["O", 0.979, 0.3684, 0.7395], ["Zr", 0.9475, 0.7749, 0.902], ["O", 0.1358, 0.4218, 0.8271], ["O", 0.8699, 0.8749, 0.446], ["O", 0.6096, 0.2827, 0.8744], ["O", 0.511, 0.2414, 0.7152], ["Ga", 0.8115, 0.1601, 0.7813], ["O", 0.0387, 0.2735, 0.6648], ["O", 0.2369, 0.7994, 0.5926], ["O", 0.1502, 0.134, 0.6109], ["Zr", 0.6671, 0.1473, 0.9208], ["O", 0.918, 0.029, 0.6432], ["Zr", 0.5083, 0.895, 0.7687], ["Ga", 0.9568, 0.5334, 0.7445], ["Ga", 0.6247, 0.6631, 0.9029], ["O", 0.7893, 0.0402, 0.8214], ["O", 0.8126, 0.1098, 0.7273], ["Ga", 0.4399, 0.2798, 0.8733], ["O", 0.3611, 0.0131, 0.7418], ["O", 0.4454, 0.8861, 0.6153], ["O", 0.038, 0.0261, 0.4754], ["Ga", 0.9849, 0.5118, 0.524], ["Zr", 0.8347, 0.2689, 0.5262], ["O", 0.8979, 0.3858, 0.6163], ["Zr", 0.289, 0.9938, 0.6072], ["Zr", 0.4288, 0.93, 0.8987], ["O", 0.871, 0.8808, 0.9838], ["O", 0.9293, 0.1603, 0.5669], ["O", 0.4312, 0.7358, 0.78], ["O", 0.8418, 0.1881, 0.9033], ["Zr", 0.2086, 0.1756, 0.9118], ["O", 0.3701, 0.8808, 0.4409], ["O", 0.266, 0.0048, 0.5404], ["O", 0.0012, 0.623, 0.5636], ["Ga", 0.2113, 0.0665, 0.7584], ["Ga", 0.1222, 0.2904, 0.7216], ["O", 0.3962, 0.1191, 0.6446], ["O", 0.5909, 0.3949, 0.6297], ["Zr", 0.7424, 0.0213, 0.6792], ["Ga", 0.3324, 0.5439, 0.7173], ["Ga", 0.3825, 0.0943, 0.5099], ["O", 0.7225, 0.5957, 0.6425], ["O", 0.7741, 0.4695, 0.9392], ["Ga", 0.132, 0.7943, 0.6764], ["O", 0.7028, 0.7217, 0.4772], ["O", 0.985, 0.5342, 0.6808], ["Ga", 0.0275, 0.8107, 0.7717], ["Ga", 0.9734, 0.6222, 0.8252], ["O", 0.3727, 0.1264, 0.8826], ["O", 0.93, 0.3174, 0.9758], ["O", 0.5056, 0.0412, 0.4761], ["Zr", 0.7031, 0.8893, 0.8476], ["O", 0.8428, 0.5382, 0.8012], ["O", 0.5322, 0.7773, 0.873], ["O", 0.2935, 0.3379, 0.8978], ["O", 0.0276, 0.5452, 0.4711], ["Ga", 0.3942, 0.7379, 0.5841], ["O", 0.6129, 0.6459, 0.9639], ["O", 0.5543, 0.9756, 0.8177], ["O", 0.1308, 0.9434, 0.7895], ["O", 0.0285, 0.3502, 0.5372], ["O", 0.0209, 0.5973, 0.8784], ["O", 0.0627, 0.6333, 0.7744], ["O", 0.2811, 0.0168, 0.9432], ["Ga", 0.5567, 0.5502, 0.6505], ["Ga", 0.0058, 0.3296, 0.842], ["O", 0.5216, 0.2265, 0.951], ["Zr", 0.0578, 0.2925, 0.5954], ["O", 0.3662, 0.3678, 0.9856], ["Ga", 0.1445, 0.5166, 0.6603], ["Ga", 0.7275, 0.6437, 0.7761], ["O", 0.4972, 0.5202, 0.704], ["Ga", 0.9102, 0.0011, 0.5843], ["O", 0.0089, 0.8142, 0.7153], ["O", 0.1885, 0.7974, 0.4834], ["Zr", 0.7362, 0.4559, 0.5906], ["Zr", 0.1833, 0.4987, 0.8934], ["Ga", 0.9047, 0.3729, 0.6773], ["O", 0.7097, 0.0838, 0.975], ["O", 0.6097, 0.5192, 0.7833], ["O", 0.6896, 0.2821, 0.5672], ["O", 0.2269, 0.6523, 0.6853], ["O", 0.8588, 0.3954, 0.8629], ["O", 0.9523, 0.1951, 0.815], ["Ga", 0.0769, 0.7546, 0.5813], ["O", 0.6748, 0.7939, 0.7888], ["Zr", 0.6112, 0.3742, 0.7339]]}, "definitions": "The barrier for holes is the channel's valence edge less the insulator's, and that for electrons is the insulator's conduction edge less the channel's. By our own rule, the glass's valence edge passes over one filled level for every 20 anions, which in oxides usually puts it 0.2 to 0.7 eV under the highest, and with nitrogen can put it further. Its conduction edge passes over up to as many empty levels that are spread over fewer than ten atoms.", "run_times": ["r²SCAN and HSE06 on the channel's crystal in our DFT code (8 atoms): 120 s on 16 vCPUs (Intel Xeon).", "melt, quench and vibrations of the glass with PET-MAD, 6 runs (108 atoms): 845 to 2,530 s each on 4 vCPUs (AMD EPYC, Intel Xeon).", "r²SCAN relaxation of the glass in our DFT code, 6 runs (108 atoms): 100 to 278 s each on 16 vCPUs (AMD EPYC, Intel Xeon).", "levels of the glass in our DFT code, once with HSE06 and twice with dielectric-dependent PBE0, 6 runs (108 atoms): 224 to 487 s each on 16 vCPUs (AMD EPYC, Intel Xeon).", "melt and quench of the insulator on the channel with PET-MAD, 10 runs (231 atoms): 734 to 1,105 s each on 16 vCPUs (AMD EPYC, Intel Xeon).", "r²SCAN relaxation of the stack in our DFT code, 10 runs (231 atoms): 172 to 431 s each on 16 vCPUs (Intel Xeon)."]}